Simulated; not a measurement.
{"formula": "MgTiSiO5", "space_group": "P1", "property": "relaxed structure and formation energy", "method": {"name": "r²SCAN", "program": "dft", "known_error": "On oxides and halides in our tests, it missed measured formation enthalpies by 0.07 eV per atom and volumes by 1% on average. Its competing phases and elements may have used any of our builds. Put on one zero, their energies agreed within 0.13 meV per atom in nine of ten, but about one magnetic run in fifty ended in another state."}, "notes": ["The hull is built from a list of measured and predicted phases of these elements, in the same method. Most of those were relaxed by a learned potential and then loosely by DFT, which in a few left the potential's cell as it was.", "In our tests the cohesive energies of 22 transition metals missed by 0.4 eV per atom on average, and a compound carries its elements' errors in proportion.", "A label such as Mg1 counts that element's sites, in the structure's order.", "The formation energy is relative to hcp Mg, ω-Ti (lower in r²SCAN than its usual form), diamond Si and O₂ molecules.", "The relaxed crystal is itself among the listed phases, one from the Materials Project.", "In a wide-gap oxide of Ti, V, Nb, Ta, Mo or W, the gap in r²SCAN is typically 0 to 15% below the measured edge of absorption, by our tests."], "values": {"formation_energy_eV_per_atom": -3.108, "energy_above_hull_meV_per_atom": 57, "cohesive_energy_eV_per_atom": 6.27, "band_gap_eV": 3.31, "gap_is_direct": false, "least_direct_gap_eV": 3.34, "density_g_per_cm3": 3.54, "volume_Å3_per_atom": 10.58, "magnetic_order": "none", "dimensions_of_bonding": 3, "is_polar": true, "nearest_neighbours_Å": {"Si–O": 1.62, "Ti–O": 1.82, "Mg–O": 1.99}, "neighbours": {"Mg1 and Mg2": "5 O at 1.99 to 2.26 Å [distorted MgO₅ square pyramid; more O from 2.93 Å]", "Ti1 and Ti2": "6 O at 1.82 to 2.04 Å [TiO₆ octahedron, uneven bonds, angles 83 to 98°]", "Si1 and Si2": "4 O at 1.62 to 1.66 Å [SiO₄ tetrahedron, angles 103 to 116°]", "O1 and O2": "1 Si at 1.62 Å and 1 Ti at 1.93 Å (Si–O–Ti 131 to 136°)", "O3 and O10": "1 Si at 1.66 Å, 1 Ti at 2.03 Å and 2 Mg at 2.15 to 2.26 Å", "O4, O6, O7 and O9": "1 Si at 1.63 to 1.64 Å, 1 Ti at 1.97 to 2.04 Å and 1 Mg at 2.03 to 2.05 Å", "O5 and O8": "2 Ti at 1.82 to 1.97 Å and 1 Mg at 1.99 to 2.00 Å"}, "shortest_distances_of_other_pairs_Å": {"Mg–Ti": 3.0, "Mg–Si": 3.12, "Ti–Si": 3.13, "Mg–Mg": 3.31, "Ti–Ti": 3.49, "Si–Si": 3.78}, "lowest_mixture_of_other_formulas": [{"formula": "MgSiO3", "space_group": "P2_1/c", "share_of_atoms": 0.625, "formation_energy_eV_per_atom": -3.069, "structure_is_from": "the Materials Project"}, {"formula": "TiO2", "space_group": "I4_1/amd", "share_of_atoms": 0.375, "formation_energy_eV_per_atom": -3.326, "structure_is_from": "the Materials Project"}], "energy_above_that_mixture_meV_per_atom": 57}, "structure": {"cell": {"a": 5.16, "b": 5.388, "c": 6.988, "alpha": 105.23, "beta": 101.95, "gamma": 107.97}, "sites": [["Mg", "1a", 0, 0, 0], ["Mg", "1a", 0.3182, 0.5841, 0.4117], ["Ti", "1a", 0.6572, 0.2934, 0.2123], ["Ti", "1a", 0.6632, 0.2889, 0.7128], ["Si", "1a", 0.3476, 0.615, 0.9472], ["Si", "1a", 0.972, 0.9682, 0.4614], ["O", "1a", 0.0605, 0.4969, 0.7493], ["O", "1a", 0.2602, 0.0851, 0.6576], ["O", "1a", 0.3502, 0.4279, 0.102], ["O", "1a", 0.3545, 0.9152, 0.0861], ["O", "1a", 0.5616, 0.3636, 0.4515], ["O", "1a", 0.6319, 0.6474, 0.8722], ["O", "1a", 0.6882, 0.9348, 0.5368], ["O", "1a", 0.7587, 0.219, 0.9557], ["O", "1a", 0.9648, 0.6685, 0.3206], ["O", "1a", 0.9688, 0.1569, 0.3077]], "relaxed_in": "r²SCAN", "before_relaxation": {"source": "a calculated one from the Alexandria database", "space_group": "P1", "cell": {"a": 5.221, "b": 5.443, "c": 7.135, "alpha": 105.48, "beta": 102.56, "gamma": 107.31}, "sites": [["Mg", "1a", 0, 0, 0], ["Mg", "1a", 0.3292, 0.5964, 0.3993], ["Ti", "1a", 0.6615, 0.3009, 0.2117], ["Ti", "1a", 0.6724, 0.2924, 0.7136], ["Si", "1a", 0.3535, 0.6204, 0.9412], ["Si", "1a", 0.9782, 0.975, 0.4539], ["O", "1a", 0.0629, 0.5003, 0.7466], ["O", "1a", 0.2707, 0.0926, 0.6453], ["O", "1a", 0.3586, 0.4378, 0.0971], ["O", "1a", 0.3601, 0.9222, 0.0776], ["O", "1a", 0.5693, 0.3709, 0.4428], ["O", "1a", 0.6349, 0.6505, 0.8663], ["O", "1a", 0.6978, 0.9425, 0.5296], ["O", "1a", 0.7641, 0.222, 0.9485], ["O", "1a", 0.9707, 0.674, 0.314], ["O", "1a", 0.9725, 0.161, 0.3003]]}}, "notes_on_the_results": {"notes": ["DFT reaches this structure both by itself and after a learned potential has taken the relaxation's first steps. No distortion of lower symmetry was looked for, except any that an order of spins or orbitals brings, so the crystal may be unstable against one.", "Through its 5 O, each Mg shares edges with 1 Mg and 2 Ti, and corners with 2 Ti and 4 Si. Through its 6 O, Ti1 shares edges with 4 Mg, and corners with 2 Ti (Ti–O–Ti 135°) and 4 Si. Through its 6 O, Ti2 shares corners with 4 Mg, 2 Ti (Ti–O–Ti 135°) and 4 Si. Through its 4 O, each Si shares corners with 4 Mg and 4 Ti.", "The TiO₂ in the mixture lies 14 meV per atom below its usual form, which is in space group P4_2/mnm (COD 9001681).", "Another structure of this formula, one from the Materials Project in space group Cc, lies 5 meV per atom above the crystal, which counts as a tie, and its volume is about 5% larger.", "No moments survive from a start with parallel spins.", "The band gap is indirect, from the zone-boundary point k = (0, 0.5, 0) to Γ. The least direct gap lies at Γ. Here k is in the reciprocal axes of the conventional cell."]}, "run_times": {"relaxation_and_ground_state": ["The learned potential PET-MAD, first guess at the structure, which DFT may not use (16 atoms): 13 s on 4 vCPUs (AMD EPYC).", "r²SCAN single point, 2 runs (16 atoms, spin-polarised): 8 s (60 k-points) and 9 s (64 k-points) on 16 vCPUs (AMD EPYC).", "r²SCAN relaxation, 3 runs (16 atoms): from 10 s (48 k-points, 7 steps) to 17 s (245 k-points, 2 steps) on 16 vCPUs (AMD EPYC), summing to 44 s.", "r²SCAN single point with band energies, 2 runs (16 atoms, 64 k-points): 9 s (bands at 90 k-points) and 20 s (bands at 239 k-points) on 16 vCPUs (AMD EPYC).", "r²SCAN single point with band energies (16 atoms, 64 k-points, bands at 15 k-points): 17 s on 4 vCPUs (AMD EPYC).", "Together these used 26 vCPU-minutes."]}}